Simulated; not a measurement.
{"formula": "Sn5Te6", "space_group": "R-3m", "property": "one free layer's structure and bands, and the energy to peel it off the crystal", "method": {"name": "r²SCAN+rVV10", "program": "dft", "known_error": "In our tests its exfoliation energies lay within the wide scatter of measurements for three crystals and 35% under the one measurement for a fourth, and of gapless layers only graphene has been compared, whose work function it put 0.3 eV too low."}, "notes": ["The layer's values leave out spin–orbit coupling.", "The shortest contact between the crystal's layers is Te–Te.", "The layer was relaxed with about 14 Å of vacuum between its images, keeping its symmetry, and wasn't tested for distortions or unstable vibrations. Its cell is converged to about 0.3% by its stress, with any steps made between relaxations in fixed cells.", "The space group and the ground state are the bulk crystal's, as are the sizes of the errors in the later notes, though their warnings about the method hold for the layer too."], "values": {"exfoliation_energy_meV_per_Å2": 21.3, "exfoliation_energy_meV_per_atom": 32, "layer_band_gap_eV": 0.0, "layer_states_at_fermi_level_per_eV_per_atom": 0.36, "layer_work_function_eV": 5.03, "layer_magnetic_order": "none", "layer_thickness_between_outermost_nuclei_Å": 18.52, "layer_strain_when_freed_percent": -0.3, "layer_spacing_in_the_crystal_Å": 21.45, "shortest_contact_between_layers_Å": 3.88}, "structure": {"free_layer": {"layer_group_in_its_standard_setting": "p-3m1", "cell": {"a": 4.326, "b": 4.326, "gamma": 120.0}, "columns": ["element", "x", "y", "height_Å"], "atoms": [["Sn", 0.6667, 0.3333, -7.677], ["Sn", 0.3333, 0.6667, -3.805], ["Sn", 0.0, 0.0, 0.0], ["Sn", 0.6667, 0.3333, 3.805], ["Sn", 0.3333, 0.6667, 7.677], ["Te", 0.3333, 0.6667, -9.259], ["Te", 0.0, 0.0, -5.519], ["Te", 0.6667, 0.3333, -1.834], ["Te", 0.3333, 0.6667, 1.834], ["Te", 0.0, 0.0, 5.519], ["Te", 0.6667, 0.3333, 9.259]], "relaxed_in": "r²SCAN+rVV10"}, "bulk_crystal": {"cell": {"a": 4.34, "c": 64.353}, "sites": [["Sn", "3a", 0, 0, 0], ["Sn", "6c", 0, 0, 0.2744], ["Sn", "6c", 0, 0, 0.4524], ["Te", "6c", 0, 0, 0.0855], ["Te", "6c", 0, 0, 0.1897], ["Te", "6c", 0, 0, 0.3617]], "relaxed_in": "r²SCAN+rVV10", "starting_structure": "a calculated one, made by putting other elements into a structure from the Materials Project or the Crystallography Open Database and relaxing it with the learned potential PET-OMat"}}, "ground_state": {"method": "r²SCAN+rVV10", "program": "dft", "energy_above_hull_meV_per_atom": 0, "magnetic_order": "none"}, "run_times": {"this_property": ["r²SCAN+rVV10 single point, 4 runs (11 atoms): from 9 s to 33 s (both of those: 169 k-points, cell with vacuum) on 16 vCPUs, summing to 92 s.", "r²SCAN+rVV10 single point, 3 runs (11 atoms, 676 k-points): 18 s to 1.9 min each on 4 vCPUs, summing to 2.9 min.", "r²SCAN+rVV10 relaxation in a fixed cell, 2 runs (11 atoms, 169 k-points, cell with vacuum): 23 s (5 steps) and 39 s (6 steps) on 4 vCPUs.", "r²SCAN+rVV10 relaxation in a fixed cell (11 atoms, 169 k-points, cell with vacuum, 5 steps): 3 s on one H100 GPU.", "r²SCAN+rVV10 single point with band energies (11 atoms, 169 k-points, bands at 60 k-points, cell with vacuum): 14 s on 16 vCPUs (AMD EPYC).", "Together these used 44 vCPU-minutes and 3 s of an H100."]}}